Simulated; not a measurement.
{"formula": "RuGe", "space_group": "P2_13", "property": "relaxed structure and ground state", "method": {"name": "MS2", "program": "VASP 6.6.1", "in_general": "The crystal is relaxed with density functional theory in VASP, a plane-wave PAW code, using MS2, a meta-GGA functional, with spin. DFT starts from a learned potential's guess (PET-MAD or PET-OMat) where that lies near the starting structure, and from the starting structure too where the guess goes far. A few collinear magnetic orders are tried wherever a moment survives, and the relaxation keeps the starting symmetry unless such an order lowers it. All this is at 0 K, for perfectly ordered crystals, without zero-point energy, spin–orbit coupling, a Hubbard U or long-range dispersion forces. VASP gives the energies, forces and stresses, and our own optimiser moves the atoms and the cell, with the stress corrected for the finite cutoff. In our tests, runs on one structure settled in states up to 0.17 eV per atom apart, and volumes were up to 8% too small."}, "values": {"volume_Å3_per_atom": 14.0, "density_g_per_cm3": 10.3, "formation_energy_eV_per_atom": -0.376, "band_gap_eV": 0.27, "least_direct_gap_eV": 0.36, "magnetic_order": "none"}, "structure": {"cell": {"a": 4.82}, "sites": [["Ru", "4a", 0.37, 0.37, 0.37], ["Ge", "4a", 0.6626, 0.6626, 0.6626]], "relaxed_in": "MS2", "starting_structure": "a calculated one from the Materials Project", "before_relaxation": {"space_group": "P2_13", "cell": {"a": 4.857}, "sites": [["Ru", "4a", 0.3725, 0.3725, 0.3725], ["Ge", "4a", 0.664, 0.664, 0.664]]}}, "notes_on_the_results": {"notes": ["Relaxed RuGe: space group P2_13, 8 atoms in the primitive cell, 14.00 Å³ per atom, 10.30 g/cm³", "Neighbours: Ru has 7 Ge (1 at 2.44, 3 at 2.47 and 3 at 2.76 Å) and 6 Ru at 2.95 Å. Ge has 7 Ru (1 at 2.44, 3 at 2.47 and 3 at 2.76 Å). The shortest Ge–Ge distance is 3.00 Å.", "Formation energy: −0.376 eV per atom, from hcp Ru (space group P6_3/mmc) and Ge (space group Fd-3m).", "Magnetism: no moments survive from a start with parallel spins.", "Band gap (MS2): 0.27 eV, indirect, from a point near k = (0.21, 0, 0) to a point near k = (0.38, 0.12, 0). At their nearest, the two edges' k-points lie 0.27 Å⁻¹ apart. The least direct gap is 0.36 eV, at a point near k = (0.38, 0, 0). Here k is in the reciprocal axes of the conventional cell."]}, "run_times": {"this_calculation": ["VASP, MS2 single point, 3 runs (8 atoms): from 3.7 min (250 k-points) to 4.2 min (54 k-points, spin-polarised, light settings) on 4 vCPUs (AMD EPYC), summing to 12 min.", "The learned potential PET-OMat, finite-difference Hessian to precondition DFT's relaxation (8 atoms): 9 s on 4 vCPUs (AMD EPYC).", "VASP, MS2 relaxation (8 atoms, 5×5×5 k-mesh, 4 steps): 3.3 min on 16 vCPUs (AMD EPYC).", "VASP, MS2 single point with band energies (8 atoms, 250 k-points, bands at 115 k-points): 3.3 min on 16 vCPUs (Intel Xeon).", "Together these used 2.6 vCPU-hours."]}}